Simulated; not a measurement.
{"formula": "ScCo3Si2", "space_group": "P6/mmm", "property": "surface energy and work function", "of": {"face": "(1 0 -1 0)", "terminations": ["ScCo, with Si at 1.44 Å beneath it as cut", "Si, with 2 Co at 0.72 Å beneath it as cut"]}, "method": {"name": "r²SCAN on a slab", "program": "dft", "known_error": "In our r²SCAN tests, work functions were 0.2 eV too low on average and up to 0.7 (37 faces of 16 crystals), and five elements' mean surface energies within 21% of measurement; compounds' are untested."}, "notes": ["The slab has no spin, so any moment that Co would take up at the face is left out.", "The surface stress is rough: in our test on one face of a metal, it went from 0.8 to 1.9 N/m with the mesh and the thickness.", "The cut breaks 22.9 Sc–Co (3.05 Å), 17.2 Sc–Si (2.88 Å), 11.5 Co–Co (2.50 Å) and 11.5 Co–Si (2.27 Å) bonds per nm², for the two new faces together.", "The slab's two sides differ, so its energy and stress are their means, and any pair of numbers is in the order of the terminations.", "The slab is bare and stoichiometric. A learned potential (PET-OMat) chose its cut and starting positions, from which r²SCAN relaxed it, with its middle held. A reconstruction may have been missed, and no other thickness was tried.", "The remaining notes are on the crystal's structure and ground state.", "r²SCAN puts the magnetic metals Cr, Fe and Co too low in energy beside many of their compounds, so one that has been made can seem unstable, most of all where that element is among its competing phases."], "structure": {"cell": {"a": 4.992, "c": 3.496}, "sites": [["Sc", "1a", 0, 0, 0], ["Co", "3g", 0.5, 0, 0.5], ["Si", "2c", "1/3", "2/3", 0]], "relaxed_in": "r²SCAN", "starting_structure": "a calculated one from the Open Quantum Materials Database", "slab": {"atoms": 24, "thickness_A": 17.3, "surface_cell": {"a": 3.5, "b": 4.99, "gamma": 90.0}}}, "values": {"mean_surface_energy_J_per_m2": 2.58, "work_function_eV": [4.2, 4.73], "mean_tensile_surface_stress_averaged_over_directions_N_per_m": 0.7, "outer_atoms_move_out_from_slab_middle_A": [{"Sc": -0.18, "Co": 0.02}, {"Si": -0.18}]}, "ground_state": {"method": "r²SCAN", "program": "dft", "energy_above_hull_meV_per_atom": 32, "magnetic_order": "none"}, "run_times": {"this_property": ["The learned potential PET-OMat, first guess at the structure, which DFT may not use (6 atoms): 10 s on 4 vCPUs (AMD EPYC).", "The learned potential PET-OMat, screening and relaxations of candidate slabs, 3 runs (at most 112 atoms): from 69 s (1 face) to 3.9 min (11 faces) on 16 vCPUs (AMD EPYC), summing to 6.3 min.", "r²SCAN relaxation in a fixed cell, 2 runs (cell with vacuum): 2.5 min (24 atoms, 88 k-points, 4 steps) and 4.1 min (36 atoms, 36 k-points, 7 steps) on 4 vCPUs (Intel Xeon 6975P-C).", "r²SCAN relaxation in a fixed cell, 3 runs (cell with vacuum): from 29 s (24 atoms, 64 k-points, 5 steps) to 3.8 min (48 atoms, 40 k-points, 6 steps) on 16 vCPUs, summing to 5.7 min.", "r²SCAN single point, 6 runs: from 25 s (6 atoms, 2,299 k-points) to 2.8 min (24 atoms, 176 k-points, cell with vacuum) on 4 vCPUs, summing to 8.0 min.", "r²SCAN single point, 4 runs: from 28 s (12 atoms, 1,463 k-points) to 2.7 min (72 atoms, 45 k-points, cell with vacuum) on 16 vCPUs, summing to 6.1 min.", "Together these used 5.8 vCPU-hours.", "These runs were for 5 cuts of its faces together."]}}